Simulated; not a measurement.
{"formula": "AgCuNi2F8", "space_group": "Cmmm", "property": "magnetocrystalline anisotropy and orbital moments", "method": {"name": "r²SCAN with spin–orbit coupling, by second variation with a local stand-in for r²SCAN's exchange–correlation kernel in the spins' response", "program": "dft", "known_error": "On insulators with first-row d³ or high-spin d⁵ ions in our tests, it missed the measured anisotropy by up to 0.35 meV per magnetic atom."}, "notes": ["The finest k-mesh has 2,048 points, with 88 empty bands and a smearing of 0.1 eV.", "An element's sites are numbered as they come in the structure.", "The remaining notes are on the crystal's structure and ground state.", "r²SCAN+U can choose the wrong magnetic order, or give one to a crystal that really has none.", "Where Cu is beyond divalent, the gap and the moments can be false: r²SCAN with a U gave both to LaCuO₃, whose films are paramagnetic metals (Wang et al., arXiv:2504.07369, 2025)."], "caution": "Some of these results are doubtful; see the notes after them.", "structure": {"cell": {"a": 6.66, "b": 6.776, "c": 6.405}, "sites": [["Ag", "2a", 0, 0, 0], ["Cu", "2d", 0, 0, 0.5], ["Ni", "4l", 0, 0.5, 0.2614], ["F", "4i", 0, 0.3142, 0], ["F", "4j", 0, 0.3125, 0.5], ["F", "8o", 0.203, 0, 0.2799]], "relaxed_in": "r²SCAN+U (U = 3 eV on Cu and 2.4 eV on Ni)", "starting_structure": "a calculated one from the Alexandria database"}, "values": {"anisotropy_constant_MJ_per_m3": null}, "ground_state": {"method": "r²SCAN+U", "program": "dft", "energy_above_hull_meV_per_atom": 50, "magnetic_order": "ferrimagnetic"}, "notes_on_the_results": {"notes": ["None of the figures below is given as a value, since r²SCAN loses the gap that the crystal has in its ground state.", "Spin–orbit coupling is added to the collinear state by second variation. In r²SCAN the spin moments within atomic spheres are Ag −0.45, Cu −0.85, Ni 1.66, F2 0.06, F3 −0.05 μB. This calculation leaves out the U, so its moments and gap differ from the ground state's. The net spin moment gives μ₀M = 0.16 T. The magnetic atoms are taken to be those of Ag, Cu and Ni.", "The easiest direction comes out as a. Spins along b cost 0.0355 meV per magnetic atom more, and along c, the hardest, 0.0380. The barrier between the first two is K = 0.157 MJ/m³, to within about 0.004 from the k-points and their smearing.", "Orbital moments within atomic spheres, in second variation, with the spins along a and then along b, and positive where parallel to the atom's spin: Ag 0.141 and 0.021; Cu 0.053 and 0.090; Ni 0.081 and 0.081; F1 −0.004 and 0.001 μB.", "In the calculated order, spins are parallel out to 3.35 Å, and opposed in all of the Cu–Ni pairs at 3.66 Å and in all at 3.72 Å. The real crystal's pattern can be another.", "The remaining notes are on the crystal's structure and ground state.", "The crystal has moments on Ag, which has no U, and in our tests on such compounds so narrow a gap in r²SCAN+U was typically a seventh of HSE06's."]}, "run_times": {"this_property": ["r²SCAN single point with force-theorem magnetic anisotropy (12 atoms, 108 k-points, spin-polarised): 62 s on 4 vCPUs (AMD EPYC).", "r²SCAN single point with force-theorem magnetic anisotropy, 2 runs (12 atoms, 256 k-points, spin-polarised): 43 s and 94 s (2,048-point k-mesh for the non-self-consistent bands) on 16 vCPUs (AMD EPYC).", "pymatgen, Ewald sums of magnetic dipoles: 1 s on 4 vCPUs (AMD EPYC).", "Together these used 41 vCPU-minutes."]}}